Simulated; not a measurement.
{"formula": "Na2CuSi4O10", "space_group": "P-1", "property": "electric field gradients and quadrupole couplings", "method": {"name": "r²SCAN+U (U = 3 eV on Cu)", "program": "dft", "known_error": "In our tests on 74 crystals, none a known magnet or with a U, 83 quadrupole couplings lay typically 10% from the measured ones, but small ones can be far off, and in four salts with nearly degenerate d orbitals Fe's Mössbauer splittings were mostly 1.6 to 3 times too large."}, "notes": ["The gradients are for atoms at rest. Vzz is the tensor's principal value of largest size. A coupling is the size of eQVzz/h, for the isotope's tabulated quadrupole moment Q (Stone, IAEA, INDC(NDS)-0833, 2021). A site's number counts its element's sites in the structure's order.", "The gradients are those of the magnetic state, whose order, uneven filling of the orbitals or slight distortion can give a site a gradient or an asymmetry that the structure's symmetry forbids. Where it makes a site's atoms differ, the largest is given. An NQR line leaves out the hyperfine field of that order, which would split it.", "The remaining notes are on the crystal's structure and ground state.", "In our tests on ten oxides and oxychlorides of divalent Cu, the gap in r²SCAN with a U missed measured ones by 0.4 eV on average, and was from 1.0 too narrow to 0.4 too wide.", "r²SCAN+U can choose the wrong magnetic order, or give one to a crystal that really has none."], "caution": "Some of these results are doubtful; see the notes after them.", "values": {"sites": {"Na1": {"Vzz_1e21_V_per_m2": -0.68, "asymmetry": 0.94, "isotope": "23Na", "quadrupole_coupling_size_MHz": 1.71, "highest_NQR_line_MHz": 0.972}, "Na2": {"Vzz_1e21_V_per_m2": -1.76, "asymmetry": 0.32, "isotope": "23Na", "quadrupole_coupling_size_MHz": 4.43, "highest_NQR_line_MHz": 2.25}, "Cu": {"Vzz_1e21_V_per_m2": -14.6, "asymmetry": 0.11, "Vzz_axis": "at 87° to its shortest bond (to O)", "isotope": "63Cu", "quadrupole_coupling_size_MHz": 77.7, "highest_NQR_line_MHz": 38.9}, "Si1": {"Vzz_1e21_V_per_m2": -3.67, "asymmetry": 0.12}, "Si2": {"Vzz_1e21_V_per_m2": -3.68, "asymmetry": 0.16}, "Si3": {"Vzz_1e21_V_per_m2": -3.15, "asymmetry": 0.32}, "Si4": {"Vzz_1e21_V_per_m2": -3.67, "asymmetry": 0.18}, "O1": {"Vzz_1e21_V_per_m2": 5.8, "asymmetry": 0.54, "isotope": "17O", "quadrupole_coupling_size_MHz": 3.59, "highest_NQR_line_MHz": 1.02}, "O2": {"Vzz_1e21_V_per_m2": 7.03, "asymmetry": 0.53, "isotope": "17O", "quadrupole_coupling_size_MHz": 4.35, "highest_NQR_line_MHz": 1.24}, "O3": {"Vzz_1e21_V_per_m2": 7.4, "asymmetry": 0.71, "isotope": "17O", "quadrupole_coupling_size_MHz": 4.58, "highest_NQR_line_MHz": 1.27}, "O4": {"Vzz_1e21_V_per_m2": 6.05, "asymmetry": 0.63, "isotope": "17O", "quadrupole_coupling_size_MHz": 3.75, "highest_NQR_line_MHz": 1.05}, "O5": {"Vzz_1e21_V_per_m2": 9.13, "asymmetry": 0.21, "isotope": "17O", "quadrupole_coupling_size_MHz": 5.65, "highest_NQR_line_MHz": 1.68}, "O6": {"Vzz_1e21_V_per_m2": 8.1, "asymmetry": 0.25, "isotope": "17O", "quadrupole_coupling_size_MHz": 5.02, "highest_NQR_line_MHz": 1.49}, "O7": {"Vzz_1e21_V_per_m2": 8.07, "asymmetry": 0.31, "isotope": "17O", "quadrupole_coupling_size_MHz": 5.0, "highest_NQR_line_MHz": 1.47}, "O8": {"Vzz_1e21_V_per_m2": -5.21, "asymmetry": 0.94, "isotope": "17O", "quadrupole_coupling_size_MHz": 3.23, "highest_NQR_line_MHz": 0.862}, "O9": {"Vzz_1e21_V_per_m2": 5.57, "asymmetry": 0.8, "isotope": "17O", "quadrupole_coupling_size_MHz": 3.45, "highest_NQR_line_MHz": 0.943}, "O10": {"Vzz_1e21_V_per_m2": 8.08, "asymmetry": 0.32, "isotope": "17O", "quadrupole_coupling_size_MHz": 5.0, "highest_NQR_line_MHz": 1.47}}}, "structure": {"cell": {"a": 6.936, "b": 7.604, "c": 9.738, "alpha": 105.68, "beta": 98.63, "gamma": 115.1}, "sites": [["Na", "2i", 0.1864, 0.2762, 0.0241], ["Na", "2i", 0.1839, 0.6425, 0.4207], ["Cu", "2i", 0.3153, 0.362, 0.5734], ["Si", "2i", 0.0643, 0.8713, 0.7509], ["Si", "2i", 0.2752, 0.6457, 0.8535], ["Si", "2i", 0.3552, 0.1075, 0.2643], ["Si", "2i", 0.4554, 0.7485, 0.1917], ["O", "2i", 0.0356, 0.2772, 0.4197], ["O", "2i", 0.101, 0.0514, 0.1808], ["O", "2i", 0.1106, 0.7509, 0.8591], ["O", "2i", 0.1664, 0.4328, 0.7154], ["O", "2i", 0.2907, 0.093, 0.797], ["O", "2i", 0.319, 0.6133, 0.0124], ["O", "2i", 0.343, 0.8875, 0.2629], ["O", "2i", 0.4309, 0.582, 0.2662], ["O", "2i", 0.4619, 0.2803, 0.4284], ["O", "2i", 0.4854, 0.177, 0.1458]], "relaxed_in": "r²SCAN+U (U = 3 eV on Cu)", "starting_structure": "a measured one from the Crystallography Open Database"}, "ground_state": {"method": "r²SCAN+U", "program": "dft", "energy_above_hull_meV_per_atom": 2, "magnetic_order": "antiferromagnetic", "kind_of_order_is_decided_in_this_method": false}, "notes_on_the_results": {"notes": ["By Löwdin's projections, Cu's d orbitals hold 9.23 electrons, and dxy + dx²−y² − (dxz + dyz)/2 − dz² is −0.69, with z along the axis of Vzz. These counts move charge from anions to cations, so they compare only between sites with like neighbours, and to about 0.03 electron. A positive imbalance makes Vzz more positive, but uneven p orbitals, which aren't counted, often outweigh it.", "Where the asymmetry is near 1, Vzz's sign and axis say little.", "The remaining notes are on the crystal's structure and ground state.", "The magnetic order is undecided, since the lowest states are too close to rank with confidence.", "The gap depends on the order: in r²SCAN+U and on the same k-points, another state, with a net moment of 1.0 μB per formula unit, has a gap that is 0.06 eV narrower.", "The electrons with a U may settle in several states, and this is the lowest that a search found in this cell."]}, "run_times": {"this_property": ["r²SCAN+U single point with electric field gradients (34 atoms, 100 k-points, spin-polarised): 2.2 min on 16 vCPUs (AMD EPYC).", "r²SCAN+U single point (34 atoms, 100 k-points, spin-polarised): 2.5 min on 16 vCPUs (AMD EPYC).", "Together these used 75 vCPU-minutes."]}}